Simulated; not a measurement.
{"formula": "FeAl2", "space_group": "I4/mmm", "property": "relaxed structure and formation energy", "method": {"name": "r²SCAN", "program": "dft", "known_error": "On magnetic metals in our tests, it missed measured formation enthalpies by 0.08 eV per atom and volumes by 2% on average. Its competing phases and elements may have used one too. Put on one zero, their energies agreed within 0.13 meV per atom in nine of ten, but about one magnetic run in fifty ended in another state."}, "notes": ["A learned potential took the relaxation's first steps, and DFT finished it. No distortion of lower symmetry was looked for, except any that an order of spins or orbitals brings, so the crystal may be unstable against one.", "The hull is built from a list of measured and predicted phases of these elements, in the same method. Most of those were relaxed by a learned potential and then loosely by DFT, which in a few left the potential's cell as it was.", "In our tests the cohesive energies of 22 transition metals missed by 0.4 eV per atom on average, and a compound carries its elements' errors in proportion.", "The formation energy is relative to ferromagnetic bcc Fe and fcc Al.", "r²SCAN puts the magnetic metals Cr, Fe and Co too low in energy beside many of their compounds, so one that has been made can seem unstable, most of all where that element is among its competing phases. In our tests, the formation energies of CoSb, Co₂P, Zr₂Co, HfCo₂, FeGe, FeSi and Cr₃Si lay about 0.1 to 0.2 eV per atom above measured ones, but those of Pt's alloys with Cr or Fe (CrPt₃, FePt, FePt₃ and Fe₃Pt) lay about as far below.", "r²SCAN can give a metal moments that are too large, or that the real one lacks, and can choose the wrong order."], "caution": "Some of these results are doubtful; see the notes after them.", "structure": {"cell": {"a": 2.998, "c": 8.444}, "sites": [["Fe", "2a", 0, 0, 0], ["Al", "4e", 0, 0, 0.3462]], "relaxed_in": "r²SCAN", "before_relaxation": {"source": "a calculated one, made by putting other elements into a structure from the Materials Project or the Crystallography Open Database and relaxing it with the learned potential PET-OMat", "space_group": "I4/mmm", "cell": {"a": 2.99, "c": 8.565}, "sites": [["Fe", "2a", 0, 0, 0], ["Al", "4e", 0, 0, 0.3476]]}}, "values": {"formation_energy_eV_per_atom": -0.257, "energy_above_hull_meV_per_atom": 0, "cohesive_energy_eV_per_atom": 4.21, "band_gap_eV": 0.0, "states_at_fermi_level_per_eV_per_atom": 0.007, "unenhanced_sommerfeld_coefficient_mJ_per_K2_per_mol_of_atoms": 0.017, "density_g_per_cm3": 4.81, "volume_Å3_per_atom": 12.65, "magnetic_order": "antiferromagnetic", "kind_of_order_is_decided_in_this_method": true, "net_moment_μB_per_formula_unit": 0.0, "dimensions_of_bonding": 3, "is_polar": false, "nearest_neighbours_Å": {"Fe–Al": 2.49}, "neighbours": {"Fe": "10 Al (8 at 2.49 and 2 at 2.92 Å)", "Al": "5 Fe (4 at 2.49 and 1 at 2.92 Å) and 9 Al (1 at 2.60, 4 at 2.67 and 4 at 3.00 Å)"}, "shortest_distances_of_other_pairs_Å": {"Fe–Fe": 3.0}, "lowest_mixture_of_other_formulas": [{"formula": "Fe3Al4", "space_group": "C2/m", "share_of_atoms": 0.507, "formation_energy_eV_per_atom": -0.251, "structure_is_by_analogy": true}, {"formula": "Fe4Al13", "space_group": "C2/m", "share_of_atoms": 0.493, "formation_energy_eV_per_atom": -0.221, "structure_is_from": "the Materials Project"}], "energy_above_that_mixture_meV_per_atom": -21}, "measured": ["Measured on FeAl2 (P-1): formation enthalpy -18.9 kcal/mol (298 K).", "Measured on FeAl2 (P-1): formation enthalpy -18.9 kcal/mol, or -0.273 eV/atom (298 K).", "Measured on FeAl2 (P-1): formation enthalpy -81.46 kJ/mol, or -0.2814 eV/atom (298 K)."], "notes_on_the_results": {"notes": ["The states at the Fermi level are averaged over about 0.1 eV. The mesh of k-points doesn't resolve so few, so they and the Sommerfeld coefficient are only rough.", "Learned potentials relaxed some other structures of this formula and put them higher, and DFT didn't calculate them, so one may still be lower. The nearest is in space group Fddd, and is estimated to lie about 55 meV per atom higher.", "The relaxed crystal is itself among the listed phases, one built by analogy with a form of RuAl₂.", "Any gap is under 0.05 eV, as the valence and conduction bands touch or nearly do."]}, "run_times": {"relaxation_and_ground_state": ["The learned potential PET-OMat, first guess at the structure, which DFT may not use (3 atoms): 9 s on 4 vCPUs (AMD EPYC).", "r²SCAN single point, 14 runs: from 3 s (3 atoms, 512 k-points, light settings) to 11 s (6 atoms, 1,152 k-points, spin-polarised) on 4 vCPUs, summing to 89 s.", "r²SCAN relaxation, 2 runs (3 atoms, 512 k-points, 7 steps): 6 to 7 s each on 4 vCPUs (AMD EPYC).", "r²SCAN relaxation, 2 runs (6 atoms, 432 k-points, spin-polarised, 6 steps): 7 to 8 s each on 16 vCPUs (AMD EPYC).", "r²SCAN single point with band energies, 3 runs (6 atoms, 1,152 k-points, spin-polarised): from 10 s (bands at 453 k-points) to 12 s (bands at 754 k-points) on 16 vCPUs (AMD EPYC), summing to 32 s.", "r²SCAN single point with band energies, 2 runs (6 atoms, 1,152 k-points, spin-polarised): 13 s (bands at 22 k-points) and 13 s (bands at 7 k-points) on 4 vCPUs (AMD EPYC).", "Together these used 22 vCPU-minutes."]}}